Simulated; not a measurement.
{"formula": "Ta2Ir2Au", "space_group": "P4/mbm", "property": "electric field gradients and quadrupole couplings", "method": {"name": "r²SCAN", "program": "dft", "known_error": "These runs use's own PAW data, which differ from the ground state's."}, "notes": ["The gradients are for atoms at rest. Vzz is the tensor's principal value of largest size. A coupling is the size of eQVzz/h, for the isotope's tabulated quadrupole moment Q (Stone, IAEA, INDC(NDS)-0833, 2021).", "Spin–orbit coupling is left out, which can move the gradients at and beside Ta, Ir and Au. In our tests it moved some heavy elements' by next to nothing, and Bi's in Bi₂Se₃ by over half."], "caution": "Some of these results are doubtful; see the notes after them.", "structure": {"cell": {"a": 7.604, "c": 2.921}, "sites": [["Ta", "4g", 0.1627, 0.6627, 0], ["Ir", "4h", 0.3672, 0.8672, 0.5], ["Au", "2b", 0, 0, 0.5]], "relaxed_in": "r²SCAN", "starting_structure": "a calculated one from the Alexandria database"}, "values": {"sites": {"Ta": {"Vzz_1e21_V_per_m2": 30.2, "asymmetry": 0.33, "isotope": "181Ta", "quadrupole_coupling_size_MHz": 2317, "highest_NQR_line_MHz": 491}, "Ir": {"Vzz_1e21_V_per_m2": -5.99, "asymmetry": 0.07, "isotope": "191Ir", "quadrupole_coupling_size_MHz": 118, "highest_NQR_line_MHz": 59.2}, "Au": {"Vzz_1e21_V_per_m2": 15.6, "asymmetry": 0.0, "Vzz_axis": "along c (towards a neighbouring Au)", "isotope": "197Au", "quadrupole_coupling_size_MHz": 207, "highest_NQR_line_MHz": 103}}}, "ground_state": {"method": "r²SCAN", "program": "dft", "energy_above_hull_meV_per_atom": 55, "magnetic_order": "none"}, "notes_on_the_results": {"notes": ["By Löwdin's projections in the DFT code, Au's d orbitals hold 9.64 electrons, and dxy + dx²−y² − (dxz + dyz)/2 − dz² is −0.05, with z along the axis of Vzz. These counts move charge from anions to cations, so they compare only between sites with like neighbours, and to about 0.03 electron. A positive imbalance makes Vzz more positive, but uneven p orbitals, which aren't counted, often outweigh it.", "The gradient at Au is less sure than the known error says. Those of linear gold(I) were 11 to 38% too small, and those of square-planar gold(III) up to 1.9 mm/s off, most of all where the measured one is near zero.", "The gradient at Ir is less sure than the known error says.", "At Ta and Ir, a coarser mesh of k-points may change the gradient by up to a quarter, or by 0.04 × 10²¹ V/m² where it is small."]}, "run_times": {"this_property": ["r²SCAN single point with electric field gradients (10 atoms, 2,304 k-points): 3.2 min on 4 vCPUs (Intel Xeon).", "r²SCAN single point with electric field gradients on a coarser k-mesh as a check (10 atoms, 1,078 k-points): 67 s on 4 vCPUs (Intel Xeon).", "r²SCAN single point (10 atoms, 550 k-points): 41 s on 4 vCPUs (Intel Xeon).", "Together these used 20 vCPU-minutes."]}}